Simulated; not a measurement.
{"formula": "NaBeScTe3", "space_group": "Cmcm", "property": "Bader charges", "method": {"name": "r²SCAN+rVV10, with Bader's analysis of the density", "program": "our DFT code", "known_error": "In our tests on over 100 crystals, our DFT code's and VASP's mean charges of an element differed by 0.01 e in the median, and by about 0.3 e at most, in perchlorates, where our DFT code's match a calculation with all the electrons."}, "notes": ["Sites are numbered by element in the order of the structure's list, and are given only where an element's atoms differ by 0.05 e or more.", "A Bader charge is not an oxidation state: in a salt it's usually smaller, and in an alloy it also counts how the atoms share the space.", "Our own script averages the atoms' charges, and gives any maximum of the density on a bond between two like atoms of a non-metal or metalloid to those atoms.", "The values leave out spin–orbit coupling.", "The remaining notes are on the crystal's structure and ground state.", "Without spin–orbit coupling, a narrow gap in r²SCAN+rVV10 of a compound of Sb, Te, Hg or Tl can be too wide as well as too narrow.", "With spin–orbit coupling a gap in r²SCAN+rVV10 is usually too narrow, so it needn't be nearer the real one than the gap without."], "values": {"mean_charges_e": {"Na": 0.87, "Be": 1.53, "Sc": 1.7, "Te": -1.37}, "charges_of_unlike_sites_e": {"Te1": -1.43, "Te2": -1.33}, "mean_basin_volumes_Å3": {"Na": 10.6, "Be": 3.2, "Sc": 11.6, "Te": 45.2}}, "structure": {"cell": {"a": 4.071, "b": 14.332, "c": 11.04}, "sites": [["Na", "4c", 0, 0.2438, 0.25], ["Be", "4c", 0, 0.5316, 0.25], ["Sc", "4a", 0, 0, 0], ["Te", "4c", 0, 0.9252, 0.25], ["Te", "8f", 0, 0.367, 0.5706]], "relaxed_in": "r²SCAN+rVV10", "starting_structure": "a calculated one from the Open Quantum Materials Database"}, "ground_state": {"method": "r²SCAN+rVV10", "program": "our DFT code", "energy_above_hull_meV_per_atom": 61, "magnetic_order": "none"}, "run_times": {"this_property": ["Our DFT code, r²SCAN+rVV10 single point with Bader charges (12 atoms, 144 k-points): 41 s on 4 vCPUs (Intel Xeon)."]}}